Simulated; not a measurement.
{"material": "amorphous Sc₂O₃", "defect": "Hf in place of Sc", "method": "These results are calculated by density functional theory, in the hybrid HSE06 unless a key names another functional. The film is modelled by 6 periodic cells, with no surface, which were chosen from 11 for a low energy and a wide gap. First the learned potential PET-MAD-S 1.6 quenched them from the melt at about 300 K/ps, with springs to keep hot anions from pairing. r²SCAN then aged each by keeping whichever of over 100 local disturbances lowered it, and r²SCAN+rVV10 relaxed it to zero stress. Plain r²SCAN then relaxed its atoms once more. Each site is a random Sc atom of a cell. The film only relaxes about the defect, and isn't melted or annealed with it, so an impurity that was there during growth may be bonded otherwise. Our plane-wave PAW DFT code relaxed each charge at fixed volume and spin, first in r²SCAN (500 eV) from distorted starts and from the neighbouring charges' structures, and then in HSE06 (450 eV) from the best of those, at Γ. Spin–orbit coupling and zero-point motion are left out. Charged cells have Kumagai and Oba's correction, and vertical levels that of Gake et al., both in our own code, with the film's dielectric constants from perturbation theory in r²SCAN, at Γ in one to three of its cells.", "known_error": "In our tests, mostly on vacancies, H and main-group guests in oxides and nitrides, a site's thermodynamic level in HSE06 moved by 0.05 eV in VASP at the same structures (root mean square), by 0.2 in a cell four times as large, and by 0.2 with 60% more starts, which moved a mean of six sites by 0.1. Most hardly moved, and a few by 1 eV or more. Those starts moved HSE06's vertical levels by 0.4 eV, and formation energies in both HSE06 and r²SCAN by 0.2, apart from two sites in Si₃N₄. Where we compared them, HSE06's gaps of such cells lay from about 1.5 eV under measured ones (SiO₂ and AlN) to about 1 over (Nb₂O₅), so whether a level near an edge is in a real film's gap isn't settled.", "check_against_measurements": "In HSE06, eleven vertical levels in amorphous oxides were 0.9 eV from measured absorption, photoemission and detrapping energies (root mean square), which misses our bar of 0.6, though an absorption also has the attraction that these leave out. The error in a change was 1.2 eV, against 2.1 for predicting none. HSE06's thermodynamic levels in two silicate glasses failed against redox potentials in melts: under 80% of pairs were in order, and changes were worse than predicting none. A melt compensates each charge and these cells don't, and the errors follow the defect's charge, by about 1 eV for each unit.", "definitions": "A level is the Fermi level at which two relaxed charges are equal in energy, whatever barrier lies between them. A vertical level keeps the atoms of its first charge, and has no attraction between electron and hole. Each method's edges are its own highest filled and lowest empty levels of the same cell with nothing added. They can be tail states, and they and the film's own traps can lie on the miscoordinated atoms that a fast quench leaves. U is the level at which a charge gains an electron less that at which it loses one. It is given only at sites where every carrier is on or beside the defect, and the spin on the Hf changes in both steps with no bond between anions made or broken, so its mean needn't be the difference of the mean levels. A carrier counts as spread if under about half of it lies in a sphere of 15 atoms' volume. So small a cell can't hold a shallow, hydrogen-like state. A state with no unpaired electron is spin-restricted. Each method has its own state of each charge, which is the lowest that it found, except that one with a spread carrier has to be 0.7 eV lower to count, and one with a carrier trapped elsewhere 0.5 eV. Charges that weren't tried can be lower, as the film itself can trap further carriers. A bond is any contact within 0.45 Å of the covalent radii's sum that no third atom bridges at over 80°. Formation energies have the Fermi level at the method's own valence edge, and exchange atoms with hcp Hf and hcp Sc. They leave out what the glass itself gained, where undoing the defect shows a gain. If the Hf held all the change, its formal valence would be the charge plus 3. An atom's spin or share is that in its Voronoi cell.", "charges_tried": ["+1", "0", "−1"], "site": "3 of 6", "place_angstrom": [6.38, 11.13, 3.12], "bonds_of_the_Sc_that_was_there_in_r2scan": "O at 2.08, O at 2.13, O at 2.15, O at 2.18, O at 2.21, O at 2.33, O at 2.50 Å", "the_host_cells_atoms_by_number_of_bonds_in_r2scan": {"O": {"3": 7, "4": 50, "5": 6}, "Sc": {"5": 7, "6": 29, "7": 6}}, "structure_before_relaxing_made_from_the_r2scan_host": {"lattice_angstrom": [[10.972, 0.239, -0.041], [0.236, 10.695, 0.01], [-0.048, 0.009, 10.808]], "positions_angstrom": {"O1": [4.18, 3.76, 8.28], "O2": [5.96, 6.38, 5.42], "O3": [0.23, 6.99, 4.33], "O4": [0.62, 2.57, 6.99], "O5": [9.85, 4.39, 8.11], "O6": [0.27, 7.98, 7.55], "O7": [0.22, 4.17, 4.36], "O8": [7.71, 6.17, 3.17], "O9": [1.71, 3.65, 9.35], "O10": [9.76, 1.34, 1.84], "O11": [8.09, -0.69, 7.94], "O12": [7.61, 0.47, 4.57], "O13": [7.88, 9.4, 2.67], "O14": [1.5, 1.31, 2.19], "O15": [1.94, 10.64, 6.9], "O16": [4.22, 0.92, 4.02], "O17": [9.3, 4.05, 2.15], "O18": [-0.25, 9.26, 2.39], "O19": [7.07, 4.14, 0.46], "O20": [6.58, 1.28, 6.84], "O21": [6.93, 5.18, 7.94], "O22": [2.82, 6.62, 3.83], "O23": [0.93, 1.33, 10.35], "O24": [1.37, 5.54, 7.01], "O25": [4.03, 7.01, 0.28], "O26": [11.72, 9.63, -0.66], "O27": [4.0, 6.42, 8.24], "O28": [6.54, 8.11, 7.61], "O29": [1.69, 6.77, 1.56], "O30": [8.19, 8.28, 5.46], "O31": [10.54, 9.99, 5.22], "O32": [5.22, 7.27, 2.76], "O33": [5.82, 3.65, 5.78], "O34": [2.28, 9.43, 1.46], "O35": [6.67, 1.41, 1.3], "O36": [9.64, 6.09, 6.08], "O37": [5.17, 10.01, 1.73], "O38": [3.79, 4.3, 0.58], "O39": [10.69, 11.37, 8.3], "O40": [10.3, 1.82, 4.45], "O41": [3.21, 4.38, 5.56], "O42": [4.7, 4.45, 3.07], "O43": [3.5, 8.24, 6.4], "O44": [3.96, 1.74, 12.04], "O45": [5.71, 9.26, 9.97], "O46": [1.3, 6.37, 9.72], "O47": [8.92, 2.56, 9.82], "O48": [8.96, 7.36, 8.43], "O49": [3.56, 0.89, 9.41], "O50": [3.49, 1.9, 6.35], "O51": [9.5, 5.49, 10.38], "O52": [1.06, 3.85, 1.47], "O53": [8.34, 4.19, 4.85], "O54": [7.43, 7.45, 0.47], "O55": [6.28, 1.52, 9.4], "O56": [2.64, -1.31, 4.02], "O57": [9.92, 6.72, 1.88], "O58": [9.0, 9.52, 10.46], "O59": [2.86, 8.79, 9.02], "O60": [5.72, 9.3, 4.69], "O61": [5.0, 10.31, 7.2], "O62": [8.97, 2.26, 6.78], "O63": [6.28, 2.6, 3.51], "Sc64": [11.25, 5.75, 11.49], "Sc65": [3.24, 5.11, 9.64], "Sc66": [3.38, 10.79, 2.51], "Sc67": [5.12, 5.11, 7.04], "Sc68": [10.87, 2.71, 8.92], "Sc69": [2.15, 8.03, 10.79], "Sc70": [1.43, 8.18, 3.07], "Sc71": [5.54, 8.17, 0.94], "Sc72": [7.47, 2.34, 5.36], "Sc73": [3.35, -0.17, 5.74], "Sc74": [2.03, 10.66, 8.92], "Sc75": [9.13, 8.59, 1.39], "Sc76": [4.24, 7.82, 4.6], "Sc77": [8.17, 4.42, 9.31], "Sc78": [-0.04, 2.64, 2.84], "Sc79": [10.2, 9.48, 8.8], "Sc80": [10.64, 6.22, 8.31], "Sc81": [-0.76, 7.9, 5.8], "Sc82": [5.21, 0.51, -0.06], "Sc83": [6.48, 4.84, 4.14], "Sc84": [7.56, 8.52, 9.39], "Sc85": [4.33, 2.88, 4.68], "Sc86": [2.22, 7.37, 7.64], "Sc87": [1.61, 5.48, 4.97], "Sc88": [9.98, 3.91, 6.11], "Sc89": [9.64, 5.66, 3.78], "Sc90": [8.02, 1.26, 8.33], "Sc91": [7.74, 6.69, 6.81], "Sc92": [9.41, 0.14, 3.63], "Sc93": [11.11, 11.64, 6.27], "Sc94": [8.35, 2.48, 0.98], "Sc95": [6.69, -0.76, 6.32], "Sc96": [8.23, 5.66, 1.2], "Sc97": [5.38, 3.2, 1.54], "Sc98": [2.4, 3.46, 7.21], "Sc99": [3.68, 5.93, 2.04], "Sc100": [4.72, 8.59, 8.21], "Sc101": [2.25, 2.61, 11.27], "Sc102": [7.01, 8.0, 3.85], "Sc103": [4.85, 1.64, 7.94], "Sc104": [0.61, 10.67, 1.03], "Hf105": [6.38, 11.13, 3.12]}}, "gap_in_hse06_ev": 5.31, "gap_in_r2scan_ev": 3.99, "levels": [{"charges": "+1/0", "above_valence_edge_in_hse06_ev": 5.06, "below_conduction_edge_in_hse06_ev": 0.25, "above_valence_edge_in_r2scan_ev": 3.65}, {"charges": "0/−1", "above_valence_edge_in_hse06_ev": 4.29, "below_conduction_edge_in_hse06_ev": 1.02, "above_valence_edge_in_r2scan_ev": 3.85, "notes_on_hse06": ["Here a carrier lies mainly on the film's atoms beyond the defect's first neighbours at charge −1, in a trap that the film has anyway or that the defect made."]}, {"charges": "+1/−1", "above_valence_edge_in_hse06_ev": 4.68, "below_conduction_edge_in_hse06_ev": 0.63, "above_valence_edge_in_r2scan_ev": 3.75, "notes_on_hse06": ["Here a carrier lies mainly on the film's atoms beyond the defect's first neighbours at charge −1, in a trap that the film has anyway or that the defect made."]}], "vertical_levels": [{"from_charge": "0", "to_charge": "+1", "above_valence_edge_in_hse06_ev": 3.68, "below_conduction_edge_in_hse06_ev": 1.63}], "states_in_hse06": [{"charge": "+1", "unpaired_electrons": 0, "lowest_of_the_charges_tried_at_fermi_levels": "below 4.68 eV", "formation_energy_in_r2scan_ev": -2.63, "correction_included_in_hse06_ev": 0.26, "bonds_of_the_added_Hf": "O at 2.06, O at 2.11, O at 2.13, O at 2.13, O at 2.13, O at 2.27, O at 2.40 Å", "unpaired_electrons_tried_in_either_method": [0], "starts": {"HSE06": 2, "r²SCAN": 8}, "largest_force_ev_per_angstrom": 0.025, "relaxed_positions_of_atoms_that_moved_over_0.15_angstrom": {"O41": [3.08, 4.25, 5.42]}}, {"charge": "0", "unpaired_electrons": 1, "carriers": "on or beside the defect", "formation_energy_in_r2scan_ev": 1.02, "bonds_of_the_added_Hf": "O at 2.09, O at 2.10, O at 2.15, O at 2.17, O at 2.21, O at 2.22, O at 2.58 Å", "atoms_with_most_spin": [{"atom": "Sc92", "spin": 0.27, "from_the_added_atom_angstrom": 3.2, "bonds": "O at 2.05, O at 2.06, O at 2.14, O at 2.17, O at 2.19, O at 2.55 Å"}, {"atom": "Hf105", "spin": 0.22}, {"atom": "Sc94", "spin": 0.14, "from_the_added_atom_angstrom": 3.5, "bonds": "O at 1.99, O at 2.04, O at 2.15, O at 2.16, O at 2.19 Å"}], "other_minima": [{"uncorrected_energy_over_this_in_hse06_ev": -0.48, "unpaired_electrons": 1, "carriers": "some trapped elsewhere in the film"}], "unpaired_electrons_tried_in_either_method": [1], "starts": {"HSE06": 3, "r²SCAN": 10}, "largest_force_ev_per_angstrom": 0.003, "relaxed_positions_of_atoms_that_moved_over_0.15_angstrom": {"O10": [9.89, 1.39, 1.78], "O12": [7.57, 0.4, 4.71], "O41": [3.0, 4.18, 5.33]}}, {"charge": "−1", "unpaired_electrons": 2, "carriers": "some trapped elsewhere in the film", "lowest_of_the_charges_tried_at_fermi_levels": "above 4.68 eV", "formation_energy_in_r2scan_ev": 4.87, "correction_included_in_hse06_ev": -0.06, "bonds_of_the_added_Hf": "O at 2.06, O at 2.12, O at 2.13, O at 2.13, O at 2.14, O at 2.28, O at 2.38 Å", "atoms_with_most_spin": [{"atom": "Sc86", "spin": 0.34, "from_the_added_atom_angstrom": 7.1, "bonds": "O at 2.05, O at 2.06, O at 2.10, O at 2.16, O at 2.18, O at 2.68 Å"}, {"atom": "Sc83", "spin": 0.29, "from_the_added_atom_angstrom": 4.5, "bonds": "O at 2.08, O at 2.13, O at 2.14, O at 2.15, O at 2.20, O at 2.42 Å"}, {"atom": "Sc87", "spin": 0.29, "from_the_added_atom_angstrom": 7.1, "bonds": "O at 2.02, O at 2.04, O at 2.09, O at 2.10, O at 2.19 Å"}, {"atom": "Sc97", "spin": 0.19, "from_the_added_atom_angstrom": 3.4, "bonds": "O at 2.09, O at 2.10, O at 2.14, O at 2.22, O at 2.31, O at 2.33 Å"}], "other_minima": [{"uncorrected_energy_over_this_in_hse06_ev": 0.1, "unpaired_electrons": 0}, {"uncorrected_energy_over_this_in_hse06_ev": 0.41, "unpaired_electrons": 2}, {"uncorrected_energy_over_this_in_hse06_ev": 0.51, "unpaired_electrons": 2, "carriers": "some away from the defect"}, {"uncorrected_energy_over_this_in_hse06_ev": 0.83, "unpaired_electrons": 0, "carriers": "on or beside the defect"}], "unpaired_electrons_tried_in_either_method": [0, 2], "starts": {"HSE06": 6, "r²SCAN": 13}, "largest_force_ev_per_angstrom": 0.036, "relaxed_positions_of_atoms_that_moved_over_0.15_angstrom": {"O19": [7.11, 4.06, 0.29], "O24": [1.31, 5.42, 7.11], "O40": [10.45, 1.78, 4.41], "O42": [4.56, 4.39, 3.1], "O43": [3.65, 8.39, 6.43], "Sc86": [2.22, 7.35, 7.48]}}]}